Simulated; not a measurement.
{"formula": "Hf3Zn3N", "space_group": "Fd-3m", "property": "lattice thermal conductivity", "of": {"temperature_K": 300}, "method": {"name": "the phonons' Boltzmann equation with three-phonon, four-phonon and isotope scattering but none by electrons, and wave-like tunnelling between branches, on forces from r²SCAN", "program": "The DFT code, phono3py 4.13 and FourPhonon 1.3, with our own scripts for the force constants", "known_error": "In our test on six metals, against the lattice's part in published calculations that have the electrons' scattering, three came within 15% and three were about 2 to 4 times too high, and four carbides and nitrides that we checked for their high values were 4 to 9 times too high."}, "notes": ["The crystal is taken as perfectly ordered, and any mixing of its elements on one kind of site, as in a solid solution, would usually lower the conductivity, and greatly if their masses differ widely.", "The conductivity is a mean over directions, for the perfect lattice as it is at 0 K, whether or not that survives to this temperature.", "The force constants were fitted to the forces in 28 randomly displaced supercells, without the long-range forces of Born charges, which need a gap.", "In r²SCAN the crystal has no gap, or one of under 0.1 eV. Heat that electrons carry, which is most of a good metal's, is left out, and so is their scattering of phonons. In our test, InAs, InSb and black phosphorus, whose calculated gaps are under 0.1 eV, came within 13% of their measured conductivities. Cu, TiC and θ-TaN came within 15% of the lattice's part in published calculations that have that scattering, but W was 4 times as high. Al was about 2 to 3.5 times as high as published even without it. TiN, HfN, TaC and NbC, which were checked for their high values, were 4 to 9 times as high as published lattice parts.", "The strongest bonds set the cubic forces' share, which says little of a loosely held atom.", "The carriers' medians are weighted by the heat that each mode carries, and that of the free path needn't be the product of the other two. These medians follow whichever modes still carry the heat, so more scattering can raise them.", "Branches are counted from the lowest at each wavevector.", "The phonons' mesh has 125 wavevectors, and a listed mode's share of the heat is that of all its equivalent wavevectors together. The modes nearest Γ also stand for the longer waves that the mesh misses, so their shares, and those of the lowest frequencies, depend on the mesh.", "Tunnelling between branches is in the conductivity, and is left out of the shares of the heat and of the medians. Tunnelling isn't calculated again for any figure in grains, with one isotope or without four-phonon scattering.", "The grains' walls are taken to scatter every phonon.", "The heat capacity and the diffusivity too are the vibrations' alone.", "The supercells' electrons are smeared by 0.2 eV, which weakens any anomaly that comes from the Fermi surface.", "Wavevectors q are in the reciprocal axes of the conventional cell.", "The values leave out spin–orbit coupling."], "caution": "Some of these results are doubtful; see the notes after them.", "structure": {"origin_choice": 2, "cell": {"a": 11.941}, "sites": [["Hf", "48f", 0.4385, 0.125, 0.125], ["Zn", "16c", 0, 0, 0], ["Zn", "32e", 0.2065, 0.2065, 0.2065], ["N", "16d", 0.5, 0.5, 0.5]], "relaxed_in": "r²SCAN", "starting_structure": "a calculated one from the Materials Project"}, "values": {"conductivity_W_per_m_K": 4.7, "isotopically_pure_conductivity_W_per_m_K": 4.8, "conductivity_in_100_nm_grains_W_per_m_K": 3.1, "lattice_thermal_diffusivity_mm2_per_s": 1.9, "isochoric_heat_capacity_MJ_per_m3_K": 2.49, "heat_carriers": {"median_free_path_nm": 35, "median_speed_km_per_s": 2.4, "median_lifetime_ps": 18, "percent_of_heat_capacity_that_carries_half_the_heat": 0.69}, "frequency_below_which_heat_is_carried_cm-1": {"50%": 50, "90%": 140}, "percent_of_heat_by_frequency_cm-1": {"0 to 40": 22, "40 to 60": 37, "60 to 80": 14, "80 to 100": 6, "100 to 120": 3, "120 to 140": 7, "140 to 160": 6, "over 160": 4}, "percent_of_heat_by_branch": {"1": 21, "2": 23, "3": 26, "4": 2, "5": 1, "6": 0, "7 to 84": 27}, "modes_that_carry_the_most_heat": [{"branch": 3, "at": "q = (1/5, 1/5, 1/5)", "equivalent_wavevectors": 8, "frequency_cm-1": 46, "speed_km_per_s": 4.4, "lifetime_ps": 29, "percent_of_heat": 14.2}, {"branch": 2, "at": "q = (1/5, 1/5, 1/5)", "equivalent_wavevectors": 8, "frequency_cm-1": 27, "speed_km_per_s": 2.7, "lifetime_ps": 42, "percent_of_heat": 7.9}, {"branch": 1, "at": "q = (1/5, 1/5, 1/5)", "equivalent_wavevectors": 8, "frequency_cm-1": 27, "speed_km_per_s": 2.7, "lifetime_ps": 42, "percent_of_heat": 7.9}, {"branch": 3, "at": "q = (2/5, 0, 0)", "equivalent_wavevectors": 6, "frequency_cm-1": 52, "speed_km_per_s": 4.2, "lifetime_ps": 21, "percent_of_heat": 6.4}, {"branch": 2, "at": "q = (3/5, 1/5, 1/5)", "equivalent_wavevectors": 24, "frequency_cm-1": 49, "speed_km_per_s": 2.3, "lifetime_ps": 13, "percent_of_heat": 3.7}, {"branch": 2, "at": "q = (2/5, 2/5, 0)", "equivalent_wavevectors": 12, "frequency_cm-1": 43, "speed_km_per_s": 2.5, "lifetime_ps": 20, "percent_of_heat": 3.6}, {"branch": 3, "at": "q = (2/5, 2/5, 0)", "equivalent_wavevectors": 12, "frequency_cm-1": 70, "speed_km_per_s": 3.2, "lifetime_ps": 12, "percent_of_heat": 3.5}, {"branch": 1, "at": "q = (2/5, 0, 0)", "equivalent_wavevectors": 6, "frequency_cm-1": 31, "speed_km_per_s": 2.6, "lifetime_ps": 26, "percent_of_heat": 3.3}], "heat_capacity_weighted_anharmonic_linewidth_percent_of_frequency": 0.61, "cubic_forces_at_classical_thermal_displacements_percent_of_harmonic": 14, "four_phonon_percent_of_heat_carrying_phonons_scattering": 6, "tunnelling_percent_of_conductivity": 6}, "ground_state": {"method": "r²SCAN", "program": "dft", "energy_above_hull_meV_per_atom": 0, "magnetic_order": "none"}, "notes_on_the_results": {"notes": ["Its phonons live so long that scattering by electrons, which is left out, may well dominate. So the conductivity may be several times too high, and fall too fast with temperature.", "The conductivity would be 9% higher without four-phonon scattering, and unchanged in the relaxation-time approximation.", "Our own correction for the longest sound waves, which phono3py's mesh samples poorly, gives 19% of the conductivity.", "A separate calculation of its harmonic spectrum, by frozen waves, found no imaginary mode at its own wavevectors."]}, "run_times": {"this_property": ["Drawing of randomly displaced supercells: 2 s on 4 vCPUs (AMD EPYC).", "r²SCAN single point, 32 runs: from 64 s (84 atoms, 12 k-points) to 5.1 min (140 atoms, 12 k-points) on 16 vCPUs, summing to 88 min.", "phono3py and FourPhonon, phonon Boltzmann transport with three-phonon scattering and randomly sampled four-phonon processes, after a fit of force constants to given forces (28 atoms, 125 three-phonon q-points): 72 s on 16 vCPUs (Intel Xeon).", "Together these used 24 vCPU-hours."]}}